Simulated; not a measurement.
{"step": "HCl* + O* → OH* + Cl*", "face": "Ir(111)", "about": "Part of a network of reactions for the thermal atomic layer deposition of Ir on itself. The slab was cut from the crystal at rev-vdW-DF2's lattice (a = 3.859 Å), and is 11.1 Å thick, with its lowest 67% of atoms held. In rev-vdW-DF2's tests of this slab with Cl, CO and an adatom, a finer k-mesh than the energies' moved an energy of adsorption by up to 0.02 eV (1.0%), a wider cell (where the site was the same) by 0.05 eV (2.3%), and more held layers by 0.06 eV (2.9%), where the percentages are of those energies' mean size.", "method": "Plane-wave PAW DFT in our DFT code. rev-vdW-DF2 made the structures and vibrations, from starts that learned potentials proposed, and r²SCAN+rVV10, optB88-vdW and RPBE are single points on those structures. optB88-vdW is close kin to rev-vdW-DF2, so their agreement shows little, and RPBE has no dispersion, so it binds large fragments too weakly. A star marks what is adsorbed. Each fragment is alone in its cell on a clean face, where a film that grows is crowded and rough. Energies are electronic, with no zero-point energy unless they say so. The slab is Ir96, with its lowest 64 atoms held, in a cell of 1.03 nm² by 27.5 Å, with a dipole correction. Its k-mesh is 2×2 shifted for structures and 3×3 shifted for energies, which are extrapolated from a Gaussian smearing of 0.2 eV. Each energy had a search for lower electronic states. rev-vdW-DF2's also tested for a magnet, and the other methods have spin only where it found one. Wavenumbers are with the slab held still, so by the reduced mass the stretch of a bond to one of its atoms is too low, by up to about half where that atom is much the lighter. Reactants and products are each at their lowest found, and apart, from runs that aren't among those timed here. Atoms count as bonded within 1.22 times the sum of their covalent radii plus 0.1 Å, and hollows of different stacking aren't told apart.", "search": "The learned potential PET-MAD began 18 scans and 40 guesses with the bonds half made, and refined the lowest, which it also tried at 24 other places. Another learned potential climbed from 32 copies of the lowest tops. DFT tried 4 of the lowest paths, and a lower one may exist. Moves between sites and conformers are taken to be faster than the step. One calculator jumped between all these structures, which is the likely cause of any warning on its trajectory's energy.", "known_errors": ["Against 15 barriers of small molecules on Ru, Rh, Ir and NiAl, derived from measurements (three are those of functionals that match molecular beams, one of them RPBE), the mean absolute error was 0.41 eV (46% of the mean size) in rev-vdW-DF2, 0.50 (55%) in r²SCAN+rVV10, 0.35 (39%) in optB88-vdW and 0.16 (18%) in RPBE. On average rev-vdW-DF2 put the 7 from the gas 0.56 eV (77%) too low, the 5 splittings on the surface 0.29 eV (31%) too low and the 3 recombinations 0.28 eV (22%) too high. In rev-vdW-DF2, 29 differences between them of over 0.2 eV (0.87 on average) were 58% off, and 86% had the right sign. So rev-vdW-DF2 missed our pass mark (0.2 eV and 25%, with differences under 50% off and 85% right in sign). RPBE met it. Trends between faces are barely tested. No measured case had a halogen, a precursor or a large ligand, or was on Mo or a silicide.", "A random 162 steps were searched again on PET-MAD alone, about three times as hard and from another seed. In rev-vdW-DF2 its top was over 0.1 eV lower (about 14% of a typical barrier) in 24, and that much higher in 11. Only 10 of the lower ones were converged saddles that lead to the products, and those were at most 0.5 eV lower.", "As a test of the program alone, VASP made r²SCAN+rVV10 single points on the same structures for 1099 steps of smaller fragments without spin. Its barriers differed from our DFT code's by a mean 0.004 eV (0.6% of their mean size), and by at most 0.03."], "outcome": "The top is a saddle that was converged on DFT's forces, with a negative curvature along its mode. DFT relaxations from its two sides gave the structures before and after it. Those could stop at 0.05 eV/Å, so either may be a shelf and no true minimum.", "top_above_the_reactants_eV": {"rev-vdW-DF2": 0.05, "r²SCAN+rVV10": 0.05, "optB88-vdW": 0.07, "RPBE": 0.15, "range": "0.10 eV, of values near zero (0.02 eV without RPBE)"}, "reaction_energy_eV": {"rev-vdW-DF2": -0.92, "r²SCAN+rVV10": -1.06, "optB88-vdW": -0.86, "RPBE": -0.76, "range": "0.30 eV, 33% of their mean size (0.20 eV without RPBE)", "signs": "agree"}, "rates": {"about": "By transition-state theory, at kT/h over the highest in free energy of the top and the two sides, with no tunnelling, diffusion or count of equivalent paths. Where two fragments meet, a constant is per site, and is to be multiplied by both coverages. The adsorbate's atoms vibrate harmonically on a rigid slab, with imaginary modes and those under 50 cm⁻¹ raised to that, which understates the entropy of what is loosely bound.", "°C": [200, 300, 400], "forward": {"rev-vdW-DF2_zero_point_change_to_the_top_eV": -0.01, "rev-vdW-DF2_prefactor_over_the_top_at_300_°C_per_s": "2.4e+11", "log10_rate_constant_per_s": {"rev-vdW-DF2": [11.0, 11.1, 11.1], "r²SCAN+rVV10": [11.0, 11.1, 11.1], "optB88-vdW": [10.9, 10.9, 10.9], "RPBE": [10.0, 10.2, 10.3], "range": [1.0, 0.9, 0.8], "range_without_RPBE": [0.1, 0.2, 0.2]}}, "backward": {"rev-vdW-DF2_zero_point_change_to_the_top_eV": -0.12, "rev-vdW-DF2_prefactor_over_the_top_at_300_°C_per_s": "6.4e+12", "log10_rate_constant_per_s": {"rev-vdW-DF2": [3.8, 5.4, 6.5], "r²SCAN+rVV10": [2.2, 4.1, 5.4], "optB88-vdW": [4.2, 5.8, 6.8], "RPBE": [4.5, 5.9, 7.0], "range": [2.3, 1.8, 1.6], "range_without_RPBE": [2.0, 1.7, 1.4]}}}, "in_rev-vdW-DF2": {"apart": {"HCl*": "Cl to 1 Ir", "O*": "O to 3 Ir", "Cl*": "Cl to 3 Ir", "OH*": "O to 2 Ir"}, "along_the_path": {"before": {"eV_against_the_top_on_the_structures_mesh": 0.0, "parting_Cl1–H2_Å": 1.33, "forming_H2–O3_Å": 1.88, "bonded": "Cl to 1 Ir; O to 3 Ir"}, "top": {"eV_against_the_top_on_the_structures_mesh": 0.0, "parting_Cl1–H2_Å": 1.38, "forming_H2–O3_Å": 1.6, "bonded": "Cl to 1 Ir; O to 3 Ir"}, "after": {"eV_against_the_top_on_the_structures_mesh": -0.82, "parting_Cl1–H2_Å": 2.06, "forming_H2–O3_Å": 1.0, "bonded": "Cl to 1 Ir; O to 2 Ir"}}, "at_the_top": {"bonds_to_the_slab_Å": {"Cl1–Ir(s)": [2.53], "O3–Ir(s)": [2.06, 2.06, 2.21]}, "own_bonds_Å": {"Cl1–H2": 1.38}, "bader_charge_e": -0.73, "bader_charges_e": {"Cl1": -0.3, "H2": 0.41, "O3": -0.84}, "work_function_eV": {"clean": 5.75, "with_it": 5.47}, "d_band_centre_of_the_bonded_atoms_when_clean_eV": -2.13, "largest_move_of_a_slab_atom_Å": 0.07, "wavenumbers_cm-1": "203i 83 115 174 301 431 613 751 1792", "structure_Å": "Cl1 0.00 0.00 2.56; H2 -1.18 -0.68 2.36; O3 -2.30 -1.32 1.41; Ir(s) 0.32 0.20 0.06; Ir(s) -3.82 -2.19 0.06; Ir(s) -1.06 -2.23 0.03; Ir(s) -2.48 0.21 0.03"}}, "run_times": ["a search for a fragment's poses with the learned potential PET-MAD (98 atoms): 288 s on 16 vCPUs (AMD EPYC).", "a search for a step's saddles with the learned potential PET-MAD (99 atoms): 1,902 s on 16 vCPUs (AMD EPYC).", "rev-vdW-DF2 search for a saddle and its ends in our DFT code, with the learned potential PET-MAD choosing the steps, 2 runs (99 atoms): 780 to 4,375 s each on 16 vCPUs (AMD EPYC).", "rev-vdW-DF2 relaxation of a slab in our DFT code (96 atoms): 58 s on 16 vCPUs (AMD EPYC).", "rev-vdW-DF2 single point on a slab in our DFT code, with a search for lower electronic states, 3 runs (96 to 99 atoms): 30 to 680 s each on 16 vCPUs (AMD EPYC).", "r²SCAN+rVV10 single point on a slab in our DFT code, with a search for lower electronic states, 2 runs (96 to 99 atoms): 206 to 416 s each on 16 vCPUs (AMD EPYC).", "optB88-vdW single point on a slab in our DFT code, with a search for lower electronic states, 2 runs (96 to 99 atoms): 52 to 108 s each on 16 vCPUs (AMD EPYC, Intel Xeon).", "RPBE single point on a slab in our DFT code, with a search for lower electronic states, 2 runs (96 to 99 atoms): 39 to 87 s each on 16 vCPUs (AMD EPYC).", "searches for saddles and their ends with a learned potential, and not DFT (99 atoms): 16 s on one shared H100.", "rev-vdW-DF2 force constants of an adsorbate by finite differences in our DFT code (99 atoms): 617 s on 16 vCPUs (AMD EPYC)."]}